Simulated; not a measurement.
{"material": "Si₀.₇₅Ge₀.₂₅/Si₀.₈₇₅Ge₀.₁₂₅ on Si₀.₇₅Ge₀.₂₅(001)", "family": "junctions of silicon, germanium and tin", "design": {"substrate": "Si0.75Ge0.25", "face": "001", "first": "Si0.75Ge0.25", "second": "Si0.875Ge0.125"}, "junction": "Si₀.₇₅Ge₀.₂₅/Si₀.₈₇₅Ge₀.₁₂₅ on Si₀.₇₅Ge₀.₂₅(001)", "substrate": "Si0.75Ge0.25", "face": "001", "method": "VASP. Each layer is strained to the substrate's lattice and relaxed in r²SCAN+rVV10. Its band edges are HSE06's, plus the shift that spin–orbit coupling gives the valence edge in r²SCAN. A superlattice of the two, relaxed in r²SCAN, lines them up. An alloy's conduction edge is the centre of its lowest unfolded valley. Its valence edge comes from the centre of its cell's three top levels, split again by the standard three-band formula, with its parents' calculated splitting under this strain and the cell's own strength of spin–orbit coupling.", "check_against_measurements": {"summary": "Against 19 measured junctions on (001), the barrier for holes missed by 0.10 eV on average, which passed narrowly. Most were measured by only one laboratory each, 17 have pure silicon as one side, and only three differ in tin, by up to 10%. The four barriers for electrons all join silicon to alloys with at most 35% germanium, so those in germanium-rich or tin alloys are unchecked, as are junctions of germanium with its tin alloys, the (110) face and the gaps.", "properties": {"barrier for holes": {"bar": "met", "least_change_taken_as_resolved": "0.2 eV"}, "barrier for electrons": {"bar": "missed, with only four measured junctions against the six needed, though those were 0.05 eV off on average", "least_change_taken_as_resolved": "0.2 eV"}}}, "limits": "The atoms are at rest and the interfaces abrupt. Each layer is taken as coherent and uniform, whether or not it could be grown so. This method's gaps are mostly too small, by up to about 0.3 eV in cubic III–V compounds, 0.5 in cubic II–VI ones and 0.9 in ZnO, so it can close a narrow gap that is really open. Against the centre of the top levels in cells of 256 atoms, in r²SCAN without spin–orbit coupling, an alloy's valence edge was mostly within 0.04 eV, but up to 0.12 too low in alloys of very unlike anions, whose highest, partly localised level lay up to 0.18 above it. The small cell also mixes the valleys, so the conduction edge can lie 0.3 eV above the cell's lowest level, and is then uncertain by about 0.1.", "definition": "A barrier is the step in energy that a carrier meets in passing from the first layer into the second, as the mean of the superlattice's two interfaces. For electrons it is the second layer's conduction edge less the first's, and for holes the first layer's valence edge less the second's.", "barriers_eV": {"HSE06": {"electrons": -0.103, "holes": 0.055}, "HSE06 with spin–orbit coupling": {"electrons": -0.103, "holes": 0.08}}, "alignment_as_calculated": "of type II, with electrons in the second layer and holes in the first, whose edges lie 0.92 eV apart, though its smaller barrier is near enough to zero for the method's error to change the type", "first_layer": {"material": "Si0.75Ge0.25", "cell": "one special quasirandom structure of 32 atoms", "unstrained_a_by_Vegards_law_A": 5.486, "mean_strain_in_plane_percent": 0.0, "strain_along_growth_axis_percent": -0.18, "mean_tensile_stress_in_plane_GPa": 0.2, "mean_bond_lengths_A": {"Ge–Ge": 2.429, "Si–Ge": 2.39, "Si–Si": 2.358}, "band_gap_eV": {"HSE06": 1.059, "HSE06 with spin–orbit coupling": 1.02}, "HSE06_valleys_above_conduction_edge_eV": {"Δ": [0.03, 0.04, 0.0], "X": [0.12, 0.16, 0.09], "L": [0.78, 0.79, 0.78, 0.79], "Γ": [2.09]}, "splitting_of_top_two_valence_bands_from_its_parents_under_this_strain_eV": 0.0, "small_cells_own_highest_level_above_the_valence_edge_eV": 0.005, "structure_before_relaxing": {"cell_A": [[7.758, 0.0, 0.0], [0.0, 7.758, 0.0], [0.0, 0.0, 10.972]], "symbols": ["Si", "Si", "Si", "Ge", "Ge", "Si", "Si", "Si", "Si", "Si", "Si", "Si", "Ge", "Si", "Ge", "Si", "Si", "Si", "Si", "Si", "Ge", "Si", "Si", "Si", "Si", "Ge", "Ge", "Si", "Si", "Ge", "Si", "Si"], "positions_A": [[0.0, 0.0, 0.686], [1.94, 0.0, 2.057], [1.94, 1.94, 3.429], [0.0, 1.94, 4.8], [0.0, 0.0, 6.172], [1.94, 0.0, 7.543], [1.94, 1.94, 8.915], [0.0, 1.94, 10.286], [0.0, 3.879, 0.686], [1.94, 3.879, 2.057], [1.94, 5.819, 3.429], [0.0, 5.819, 4.8], [0.0, 3.879, 6.172], [1.94, 3.879, 7.543], [1.94, 5.819, 8.915], [0.0, 5.819, 10.286], [3.879, 0.0, 0.686], [5.819, 0.0, 2.057], [5.819, 1.94, 3.429], [3.879, 1.94, 4.8], [3.879, 0.0, 6.172], [5.819, 0.0, 7.543], [5.819, 1.94, 8.915], [3.879, 1.94, 10.286], [3.879, 3.879, 0.686], [5.819, 3.879, 2.057], [5.819, 5.819, 3.429], [3.879, 5.819, 4.8], [3.879, 3.879, 6.172], [5.819, 3.879, 7.543], [5.819, 5.819, 8.915], [3.879, 5.819, 10.286]]}, "structure_after_relaxing": {"cell_A": [[7.758, 0.0, 0.0], [0.0, 7.758, 0.0], [0.0, 0.0, 10.953]], "symbols": ["Si", "Si", "Si", "Ge", "Ge", "Si", "Si", "Si", "Si", "Si", "Si", "Si", "Ge", "Si", "Ge", "Si", "Si", "Si", "Si", "Si", "Ge", "Si", "Si", "Si", "Si", "Ge", "Ge", "Si", "Si", "Ge", "Si", "Si"], "positions_A": [[0.004, 0.008, 0.691], [1.947, -0.003, 2.044], [1.967, 1.939, 3.381], [0.002, 1.931, 4.744], [0.004, -0.018, 6.189], [1.944, 0.024, 7.559], [1.944, 1.939, 8.907], [0.011, 1.937, 10.267], [0.024, 3.873, 0.664], [1.943, 3.882, 2.037], [1.944, 5.82, 3.403], [0.031, 5.826, 4.774], [0.025, 3.896, 6.16], [1.967, 3.855, 7.538], [1.947, 5.819, 8.914], [-0.016, 5.822, 10.293], [3.875, 0.003, 0.685], [5.811, 0.023, 2.03], [5.79, 1.919, 3.407], [3.874, 1.955, 4.767], [3.875, 0.006, 6.167], [5.814, -0.003, 7.576], [5.816, 1.92, 8.933], [3.87, 1.933, 10.272], [3.856, 3.877, 0.659], [5.816, 3.854, 2.023], [5.815, 5.84, 3.431], [3.848, 5.802, 4.793], [3.855, 3.872, 6.14], [5.789, 3.883, 7.554], [5.812, 5.839, 8.94], [3.896, 5.826, 10.298]]}}, "second_layer": {"material": "Si0.875Ge0.125", "cell": "one special quasirandom structure of 32 atoms", "unstrained_a_by_Vegards_law_A": 5.459, "mean_strain_in_plane_percent": 0.49, "strain_along_growth_axis_percent": -0.5, "mean_tensile_stress_in_plane_GPa": 1.0, "mean_bond_lengths_A": {"Ge–Ge": 2.432, "Si–Ge": 2.392, "Si–Si": 2.36}, "band_gap_eV": {"HSE06": 1.011, "HSE06 with spin–orbit coupling": 0.997}, "HSE06_valleys_above_conduction_edge_eV": {"Δ": [0.09, 0.1, 0.0], "X": [0.19, 0.22, 0.1], "L": [0.96, 0.95, 0.96, 0.95], "Γ": [2.16]}, "splitting_of_top_two_valence_bands_from_its_parents_under_this_strain_eV": 0.05, "small_cells_own_highest_level_above_the_valence_edge_eV": 0.004, "structure_before_relaxing": {"cell_A": [[7.758, 0.0, 0.0], [0.0, 7.758, 0.0], [0.0, 0.0, 10.867]], "symbols": ["Si", "Si", "Si", "Si", "Si", "Si", "Si", "Si", "Si", "Si", "Si", "Si", "Si", "Si", "Si", "Si", "Si", "Si", "Si", "Ge", "Si", "Ge", "Si", "Ge", "Si", "Si", "Si", "Si", "Si", "Si", "Ge", "Si"], "positions_A": [[0.0, 0.0, 0.679], [1.94, 0.0, 2.038], [1.94, 1.94, 3.396], [0.0, 1.94, 4.755], [0.0, 0.0, 6.113], [1.94, 0.0, 7.471], [1.94, 1.94, 8.83], [0.0, 1.94, 10.188], [0.0, 3.879, 0.679], [1.94, 3.879, 2.038], [1.94, 5.819, 3.396], [0.0, 5.819, 4.755], [0.0, 3.879, 6.113], [1.94, 3.879, 7.471], [1.94, 5.819, 8.83], [0.0, 5.819, 10.188], [3.879, 0.0, 0.679], [5.819, 0.0, 2.038], [5.819, 1.94, 3.396], [3.879, 1.94, 4.755], [3.879, 0.0, 6.113], [5.819, 0.0, 7.471], [5.819, 1.94, 8.83], [3.879, 1.94, 10.188], [3.879, 3.879, 0.679], [5.819, 3.879, 2.038], [5.819, 5.819, 3.396], [3.879, 5.819, 4.755], [3.879, 3.879, 6.113], [5.819, 3.879, 7.471], [5.819, 5.819, 8.83], [3.879, 5.819, 10.188]]}, "structure_after_relaxing": {"cell_A": [[7.758, 0.0, 0.0], [0.0, 7.758, 0.0], [0.0, 0.0, 10.864]], "symbols": ["Si", "Si", "Si", "Si", "Si", "Si", "Si", "Si", "Si", "Si", "Si", "Si", "Si", "Si", "Si", "Si", "Si", "Si", "Si", "Ge", "Si", "Ge", "Si", "Ge", "Si", "Si", "Si", "Si", "Si", "Si", "Ge", "Si"], "positions_A": [[0.004, -0.0, 0.677], [1.932, -0.004, 2.042], [1.916, 1.943, 3.37], [0.007, 1.943, 4.741], [0.028, -0.001, 6.08], [1.932, -0.007, 7.469], [1.916, 1.94, 8.806], [0.004, 1.944, 10.187], [0.007, 3.88, 0.683], [1.932, 3.883, 2.042], [1.935, 5.815, 3.396], [0.004, 5.815, 4.748], [0.004, 3.879, 6.101], [1.933, 3.886, 7.47], [1.935, 5.818, 8.833], [0.028, 5.816, 10.209], [3.875, -0.02, 0.704], [5.826, -0.007, 2.037], [5.843, 1.939, 3.374], [3.872, 1.943, 4.742], [3.851, -0.021, 6.106], [5.826, 0.018, 7.447], [5.843, 1.964, 8.826], [3.876, 1.944, 10.189], [3.872, 3.9, 0.709], [5.826, 3.887, 2.037], [5.823, 5.819, 3.401], [3.875, 5.815, 4.75], [3.875, 3.898, 6.127], [5.826, 3.862, 7.45], [5.822, 5.793, 8.855], [3.851, 5.816, 10.212]]}}, "superlattice_before_relaxing": {"cell_A": [[7.758, 0.0, 0.0], [0.0, 7.758, 0.0], [0.0, 0.0, 32.725]], "symbols": ["Si", "Si", "Si", "Ge", "Ge", "Si", "Si", "Si", "Si", "Si", "Si", "Si", "Ge", "Si", "Ge", "Si", "Si", "Si", "Si", "Si", "Ge", "Si", "Si", "Si", "Si", "Ge", "Ge", "Si", "Si", "Ge", "Si", "Si", "Si", "Si", "Si", "Ge", "Si", "Si", "Si", "Si", "Si", "Si", "Si", "Si", "Si", "Ge", "Ge", "Si", "Si", "Si", "Si", "Si", "Si", "Si", "Si", "Si", "Si", "Si", "Si", "Si", "Si", "Si", "Si", "Si", "Si", "Si", "Si", "Ge", "Si", "Ge", "Si", "Ge", "Si", "Si", "Si", "Si", "Si", "Si", "Ge", "Si", "Si", "Si", "Si", "Si", "Si", "Si", "Si", "Si", "Si", "Si", "Si", "Ge", "Si", "Si", "Si", "Si"], "positions_A": [[0.004, 0.008, 0.691], [1.947, 7.756, 2.044], [1.967, 1.939, 3.381], [0.002, 1.931, 4.744], [0.004, 7.74, 6.189], [1.944, 0.024, 7.559], [1.944, 1.939, 8.907], [0.011, 1.937, 10.267], [0.024, 3.873, 0.664], [1.943, 3.882, 2.037], [1.944, 5.82, 3.403], [0.031, 5.826, 4.774], [0.025, 3.896, 6.16], [1.967, 3.855, 7.538], [1.947, 5.819, 8.914], [7.742, 5.822, 10.293], [3.875, 0.003, 0.685], [5.811, 0.023, 2.03], [5.79, 1.919, 3.407], [3.874, 1.955, 4.767], [3.875, 0.006, 6.167], [5.814, 7.755, 7.576], [5.816, 1.92, 8.933], [3.87, 1.933, 10.272], [3.856, 3.877, 0.659], [5.816, 3.854, 2.023], [5.815, 5.84, 3.431], [3.848, 5.802, 4.793], [3.855, 3.872, 6.14], [5.789, 3.883, 7.554], [5.812, 5.839, 8.94], [3.896, 5.826, 10.298], [0.004, 0.008, 11.643], [1.947, 7.756, 12.996], [1.967, 1.939, 14.334], [0.002, 1.931, 15.697], [0.024, 3.873, 11.617], [1.943, 3.882, 12.99], [1.944, 5.82, 14.356], [0.031, 5.826, 15.727], [3.875, 0.003, 11.638], [5.811, 0.023, 12.983], [5.79, 1.919, 14.359], [3.874, 1.955, 15.719], [3.856, 3.877, 11.612], [5.816, 3.854, 12.975], [5.815, 5.84, 14.383], [3.848, 5.802, 15.746], [0.004, 7.758, 17.106], [1.932, 7.755, 18.471], [1.916, 1.943, 19.798], [0.007, 1.943, 21.17], [0.028, 7.758, 22.509], [1.932, 7.752, 23.898], [1.916, 1.94, 25.235], [0.004, 1.944, 26.616], [0.007, 3.88, 17.112], [1.932, 3.883, 18.471], [1.935, 5.815, 19.825], [0.004, 5.815, 21.177], [0.004, 3.879, 22.53], [1.933, 3.886, 23.899], [1.935, 5.818, 25.262], [0.028, 5.816, 26.638], [3.875, 7.739, 17.133], [5.826, 7.751, 18.465], [5.843, 1.939, 19.803], [3.872, 1.943, 21.171], [3.851, 7.738, 22.535], [5.826, 0.018, 23.876], [5.843, 1.964, 25.254], [3.876, 1.944, 26.618], [3.872, 3.9, 17.138], [5.826, 3.887, 18.466], [5.823, 5.819, 19.83], [3.875, 5.815, 21.179], [3.875, 3.898, 22.556], [5.826, 3.862, 23.878], [5.822, 5.793, 25.284], [3.851, 5.816, 26.64], [0.004, 7.758, 27.97], [1.932, 7.755, 29.334], [1.916, 1.943, 30.662], [0.007, 1.943, 32.034], [0.007, 3.88, 27.976], [1.932, 3.883, 29.335], [1.935, 5.815, 30.689], [0.004, 5.815, 32.041], [3.875, 7.739, 27.997], [5.826, 7.751, 29.329], [5.843, 1.939, 30.667], [3.872, 1.943, 32.035], [3.872, 3.9, 28.002], [5.826, 3.887, 29.33], [5.823, 5.819, 30.694], [3.875, 5.815, 32.043]]}, "superlattice_after_relaxing": {"cell_A": [[7.758, 0.0, 0.0], [0.0, 7.758, 0.0], [0.0, 0.0, 32.725]], "symbols": ["Si", "Si", "Si", "Ge", "Ge", "Si", "Si", "Si", "Si", "Si", "Si", "Si", "Ge", "Si", "Ge", "Si", "Si", "Si", "Si", "Si", "Ge", "Si", "Si", "Si", "Si", "Ge", "Ge", "Si", "Si", "Ge", "Si", "Si", "Si", "Si", "Si", "Ge", "Si", "Si", "Si", "Si", "Si", "Si", "Si", "Si", "Si", "Ge", "Ge", "Si", "Si", "Si", "Si", "Si", "Si", "Si", "Si", "Si", "Si", "Si", "Si", "Si", "Si", "Si", "Si", "Si", "Si", "Si", "Si", "Ge", "Si", "Ge", "Si", "Ge", "Si", "Si", "Si", "Si", "Si", "Si", "Ge", "Si", "Si", "Si", "Si", "Si", "Si", "Si", "Si", "Si", "Si", "Si", "Si", "Ge", "Si", "Si", "Si", "Si"], "positions_A": [[0.001, 0.005, 0.688], [1.947, 7.751, 2.04], [1.97, 1.938, 3.376], [0.001, 1.932, 4.738], [0.003, 7.744, 6.197], [1.945, 0.026, 7.568], [1.945, 1.94, 8.919], [0.011, 1.938, 10.277], [0.029, 3.877, 0.656], [1.941, 3.888, 2.04], [1.939, 5.822, 3.409], [0.032, 5.828, 4.785], [0.025, 3.894, 6.166], [1.969, 3.853, 7.545], [1.948, 5.819, 8.923], [7.743, 5.821, 10.305], [3.877, -0.028, 0.685], [5.81, 0.013, 2.029], [5.785, 1.921, 3.394], [3.875, 1.956, 4.765], [3.876, 0.008, 6.172], [5.813, 7.757, 7.587], [5.815, 1.92, 8.946], [3.869, 1.933, 10.286], [3.849, 3.909, 0.663], [5.817, 3.866, 2.014], [5.818, 5.84, 3.441], [3.846, 5.802, 4.798], [3.854, 3.871, 6.144], [5.787, 3.882, 7.564], [5.811, 5.84, 8.953], [3.896, 5.827, 10.314], [0.006, 0.009, 11.65], [1.942, 7.757, 13.013], [1.963, 1.94, 14.353], [0.006, 1.934, 15.742], [0.024, 3.872, 11.632], [1.944, 3.881, 13.005], [1.942, 5.818, 14.37], [0.029, 5.822, 15.748], [3.873, 0.006, 11.655], [5.817, 0.027, 12.99], [5.796, 1.912, 14.381], [3.873, 1.933, 15.737], [3.856, 3.875, 11.627], [5.815, 3.85, 12.994], [5.818, 5.847, 14.389], [3.852, 5.823, 15.755], [0.011, 7.729, 17.119], [1.941, 7.752, 18.467], [1.916, 1.947, 19.782], [0.007, 1.944, 21.155], [0.029, 7.755, 22.493], [1.931, 7.752, 23.888], [1.915, 1.94, 25.227], [0.005, 1.945, 26.609], [0.002, 3.906, 17.107], [1.941, 3.884, 18.444], [1.947, 5.809, 19.813], [0.004, 5.812, 21.155], [0.004, 3.88, 22.516], [1.932, 3.885, 23.889], [1.935, 5.817, 25.254], [0.028, 5.814, 26.632], [3.869, 7.76, 17.103], [5.818, 7.748, 18.45], [5.843, 1.939, 19.787], [3.873, 1.944, 21.157], [3.851, 7.739, 22.525], [5.827, 0.018, 23.867], [5.844, 1.965, 25.247], [3.875, 1.945, 26.613], [3.878, 3.876, 17.09], [5.818, 3.887, 18.449], [5.812, 5.818, 19.817], [3.876, 5.812, 21.176], [3.876, 3.896, 22.548], [5.827, 3.861, 23.868], [5.822, 5.79, 25.276], [3.85, 5.814, 26.636], [0.001, 7.759, 27.96], [1.93, 7.756, 29.32], [1.913, 1.93, 30.663], [0.006, 1.933, 32.039], [0.01, 3.88, 27.974], [1.929, 3.883, 29.345], [1.929, 5.829, 30.687], [0.003, 5.827, 32.053], [3.877, 7.738, 27.991], [5.828, 7.752, 29.326], [5.844, 1.94, 30.666], [3.872, 1.936, 32.033], [3.869, 3.9, 28.005], [5.829, 3.887, 29.328], [5.828, 5.82, 30.691], [3.875, 5.825, 32.027]]}, "run_times": ["r²SCAN+rVV10 relaxation of a strained layer in VASP, 2 runs (32 atoms): 806 to 1,095 s each on 16 vCPUs (AMD EPYC, Intel Xeon).", "r²SCAN and HSE06 levels of a strained layer in VASP, 2 runs (32 atoms): 477 to 1,542 s each on 16 vCPUs (AMD EPYC).", "r²SCAN levels of a strained layer, without and with spin–orbit coupling, in VASP, 2 runs (32 atoms): 188 to 342 s each on 16 vCPUs (AMD EPYC, Intel Xeon).", "r²SCAN relaxation of the superlattice in VASP (96 atoms): 424 s on 60 vCPUs (Intel Xeon)."]}